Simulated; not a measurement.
{"series": "Capture at the (+1/0) level of defects on a site of Cu in cuprite Cu₂O", "what_changes": "the atom that is put in", "about": "These values are gathered from the members' own records, and the series may have further members that aren't given here. A pair of members is compared in the methods that have both. The methods disagree on it if two put it in opposite orders, each by more than any stated margin, and it's otherwise too close to tell if one is within that margin. Signs are counted likewise. A percentage is null where the mean size is within the margin. Agreement between methods doesn't show that they're right.", "quantities": [{"quantity": "the level above the valence band, in eV", "methods_and_checks": ["DFT, in supercells of 120 to 224 sites, with the screened hybrid HSE06, r²SCAN with 1/ε∞ of exact exchange (DD-r²SCAN), the middle-range hybrid HISS and plain r²SCAN. Each has its own band edges and its own curves, along the line between the two charges' minima. A small v is a vacancy. HSE06's levels passed their lab check, missing 55 measured ones, mostly in Si, Ge and GaN, by 0.13 eV on average (10% of the gap), while HISS's and r²SCAN's failed it. HSE06's differences within a host missed by 0.14 eV, nearly their own mean size, its only three in oxides were about 0.4 eV too shallow, and no gate oxide or silicon nitride was checked."], "members": [{"member": "Mg_Cu", "note": "Its own record has further notes. In Mg_Cu(+1), Mg has left its site. In Mg_Cu(0), Mg has left its site.", "HSE06": 1.52, "DD-r²SCAN": 1.51, "HISS": 2.14, "r²SCAN": 0.55}, {"member": "Zn_Cu", "note": "Its own record has further notes.", "HSE06": 1.34, "DD-r²SCAN": 1.32, "HISS": 1.91}], "agreement": {"margin": 0.03, "all methods": {"on_each_member's_sign": {"agree": 2, "disagree": 0}, "on_each_pair's_order": {"agree": 1, "disagree": 0}}, "DD-r²SCAN against HSE06": {"on_each_member's_sign": {"agree": 2, "disagree": 0}, "on_each_pair's_order": {"agree": 1, "disagree": 0}, "mean_difference": -0.015, "mean_absolute_difference_as_percent_of_the_mean_size": 1.0, "mean_absolute_difference_in_changes_between_members_as_percent_of_their_mean_size": 5.6}, "HISS against HSE06": {"on_each_member's_sign": {"agree": 2, "disagree": 0}, "on_each_pair's_order": {"agree": 1, "disagree": 0}, "mean_difference": 0.595, "mean_absolute_difference_as_percent_of_the_mean_size": 41.6, "mean_absolute_difference_in_changes_between_members_as_percent_of_their_mean_size": 27.8}}}, {"quantity": "the mean of the two charges' relaxation energies, in eV", "methods_and_checks": ["DFT, in supercells of 120 to 224 sites, with the screened hybrid HSE06, r²SCAN with 1/ε∞ of exact exchange (DD-r²SCAN), the middle-range hybrid HISS and plain r²SCAN. Each has its own band edges and its own curves, along the line between the two charges' minima. A small v is a vacancy. These missed their lab check: 20 in HSE06, mostly in GaN, were too large by 0.17 eV on average (53% of their mean), as an offset and not a factor, though changes within a host were good to 28%."], "members": [{"member": "Mg_Cu", "note": "Its own record has further notes. In Mg_Cu(+1), Mg has left its site. In Mg_Cu(0), Mg has left its site.", "HSE06": 0.15, "DD-r²SCAN": 0.14, "HISS": 0.26, "r²SCAN": 0.06}, {"member": "Zn_Cu", "note": "Its own record has further notes.", "HSE06": 0.32, "DD-r²SCAN": 0.31, "HISS": 0.44}], "agreement": {"margin": 0.03, "all methods": {"on_each_member's_sign": {"agree": 2, "disagree": 0}, "on_each_pair's_order": {"agree": 1, "disagree": 0}}, "DD-r²SCAN against HSE06": {"on_each_member's_sign": {"agree": 2, "disagree": 0}, "on_each_pair's_order": {"agree": 1, "disagree": 0}, "mean_difference": -0.01, "mean_absolute_difference_as_percent_of_the_mean_size": 4.3, "mean_absolute_difference_in_changes_between_members_as_percent_of_their_mean_size": 0.0}, "HISS against HSE06": {"on_each_member's_sign": {"agree": 2, "disagree": 0}, "on_each_pair's_order": {"agree": 1, "disagree": 0}, "mean_difference": 0.115, "mean_absolute_difference_as_percent_of_the_mean_size": 48.9, "mean_absolute_difference_in_changes_between_members_as_percent_of_their_mean_size": 5.9}}}, {"quantity": "the classical barrier to capturing a hole, in eV, where the level is in the gap and the curves give one under 2.5", "methods_and_checks": ["DFT, in supercells of 120 to 224 sites, with the screened hybrid HSE06, r²SCAN with 1/ε∞ of exact exchange (DD-r²SCAN), the middle-range hybrid HISS and plain r²SCAN. Each has its own band edges and its own curves, along the line between the two charges' minima. A small v is a vacancy. These missed their lab check: half of 16 in HSE06 were 0.12 to 2.3 eV where the measured activation energy is under 0.09, so a high one doesn't show that the real capture is slow."], "members": [{"member": "Mg_Cu", "note": "Its own record has further notes. In Mg_Cu(+1), Mg has left its site. In Mg_Cu(0), Mg has left its site."}, {"member": "Zn_Cu", "note": "Its own record has further notes."}]}]}